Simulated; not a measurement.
{"subject": "Diffusion of one Nb adatom on Zr(0001)", "series": ["Adatoms on Zr(0001), in which the adatom changes", "Nb adatoms on metals' close-packed faces, in which the substrate's metal changes"], "substrate": "The cell has Zr₆₄ and one adatom, in 12.74 × 12.74 Å at 60°, and is 22.8 Å high. It was cut from the hcp crystal (a = 3.185 Å in PBEsol, and r²SCAN+rVV10's c/a of 1.589), with close-packed rows along x, and its lowest 32 atoms are held. The clean slab was relaxed in each semilocal method, also from one random shake, which found nothing lower by over 0.02 eV. No other reconstruction was tried, whatever the real face does.", "method": {"PBEsol": "Plane-wave PAW in the DFT code, with a cutoff of 420 eV (the middle of a smooth one), 3 × 3 k-points centred on Γ, Gaussian smearing of 0.15 eV extrapolated to zero, and a dipole correction. Spin is collinear, with a free moment. Each site and saddle is converged to 0.03 eV/Å on DFT's own forces, and each saddle's DFT curvature along its path is negative or nearly zero, unless a doubt says otherwise. Forces had an SCF tolerance of 1e-6 eV an atom, which is looser than the default. Each energy had the default, and the program's search for lower electronic states. In a magnetic slab that search keeps the order of the slab's moments.", "r²SCAN+rVV10": "Converged in the same way at its own lattice constant (+1.5%), with a cutoff of 450 eV. Its points began at PBEsol's, and it had no search of its own for other sites or paths.", "RPBE": "Converged in the same way at its own lattice constant (+2.4%), with a cutoff of 420 eV. Its points began at PBEsol's, and it had no search of its own for other sites or paths.", "search": "The learned potential PET-MAD-S v1.6.0 and then PET-OMAD-S v1.0.0, corrected to this case's 51 PBEsol points, proposed the structures. From 6 unlike places it found 1 site and traced 1 path between sites, and 2 exchanges with one surface atom, of which DFT followed the lowest if it came within about 0.6 eV of the hops. Every energy here is DFT's, but which sites a saddle joins, and the stability of each point in other directions, rest on that corrected potential.", "left_out": "The energies have no zero-point or thermal part, and no spin–orbit coupling. The cell is neutral, and the surface has no defects but those named."}, "known_errors": ["Against 87 measured barriers on flat faces, mostly of metals, r²SCAN+rVV10's median error is 26% (0.08 eV), more often too high than too low, which misses our mark of 20%. Between cases that share an adatom or a substrate and differ by over 0.1 eV, it has the right order in 169 of 186 pairs, with a mean error of 47% of the mean difference. The measurements have errors too, and those of different laboratories sometimes differ severalfold. On the 67 that all three have, the median errors are 25% in r²SCAN+rVV10, 26% in PBEsol and 19% in RPBE.", "Against 26 measured adsorption energies of metal atoms, nearly all on metals, r²SCAN+rVV10's median error is 26% (0.53 eV; always guessing the measured median gives 15%), and it binds too strongly in 21. That misses our mark of 10%.", "A harder search from other starts, begun on another potential, was made for 24 random cases of this sort. It changed none of 31 barriers by over 0.03 eV, and 2 more had a value in only one of the searches. Rearranged structures are only met by chance, and it met one over 0.1 eV below the usual search's lowest in 1 of those cases. In one its lowest site was 1.6 eV (20%) higher.", "In 15 random cases on flat metals, two more layers with a finer k-mesh and more vacuum changed barriers by a mean of 0.01 eV (2% of their mean size) and at most 0.03 eV, and adsorption energies by a mean of 0.04 eV (1% or less of their mean size) and at most 0.14 eV. In 1 case the larger cell gave no barrier. In one more the two cells' lowest sites were unlike structures, 2.8 eV apart.", "In 11 random cases on flat metals, a wider cell changed barriers by a mean of 0.01 eV (3% of their mean size) and at most 0.07 eV, and adsorption energies by a mean of 0.04 eV (1% of their mean size) and at most 0.11 eV. In one more the two cells' lowest sites were unlike structures, 1.1 eV apart."], "meanings": "An adsorption energy is from the clean slab and the free atom, and is negative where the atom binds. A barrier for hopping is the highest saddle on the lowest route that was found from the adatom's lowest site to a copy of it, less that site's energy. A structure counts as rearranged, and not as a site, if an atom of the slab has left its place, or if the adatom lies over 2 Å below where it would touch the slab from above (by covalent radii). In an exchange the adatom takes a surface atom's place, and that atom becomes the adatom. Its barrier also counts from the lowest site.", "doubts": ["Some of these results are doubtful; see the notes after them."], "energies_eV": {"barrier for hopping, in the easiest direction": {"PBEsol": 0.177, "r²SCAN+rVV10": 0.025, "RPBE": 0.113}, "barrier for exchange with a surface atom": {"PBEsol": 0.343, "r²SCAN+rVV10": 0.85, "RPBE": 0.754}, "adsorption energy": {"PBEsol": -5.671, "r²SCAN+rVV10": -4.832, "RPBE": -4.594}, "energy after an exchange, from the adatom's lowest site": {"PBEsol": -1.037}}, "agreement_between_methods": ["The barrier for hopping spans 0.152 eV among these 3 methods, or 145% of their mean size.", "The adsorption energy spans 1.077 eV among these 3 methods, or 21% of their mean size.", "Of the easiest hop and exchange, the easiest hop is lower in PBEsol, r²SCAN+rVV10 and RPBE.", "They agree on the sign of each energy that more than one of them gives."], "rates_per_second": {"about": "At 25, 100, 250 and 400 °C, for crossing one copy of that saddle from the site that its barrier counts from, by transition-state theory with no tunnelling or recrossing. Every method takes PBEsol's prefactors, which treat the adatom alone, on a held slab, as a quantum harmonic oscillator. The prefactors haven't been checked against measurements, and an error of 0.1 eV in a barrier changes a rate 49-fold at 25 °C and 5.6-fold at 400 °C.", "hopping, in the easiest direction": {"prefactor": "1.1e12, 1.2e12, 1.2e12, 1.2e12 (from vibrations of 1.5, 1.9 and 4.3 THz at the site, and 2.2 and 4.9 THz across the saddle)", "note": "The barrier is under 3 kT from 25 °C in r²SCAN+rVV10, and from 250 °C in RPBE. The motion is then no longer by separate hops, and the rate is only a scale.", "PBEsol": "1.2e9, 4.7e9, 2.3e10, 5.5e10", "r²SCAN+rVV10": "4.3e11, 5.3e11, 6.6e11, 7.5e11", "RPBE": "1.4e10, 3.4e10, 9.4e10, 1.6e11", "fastest_over_slowest": "3.7e2, 1.1e2, 29, 14"}, "exchange with a surface atom": {"prefactor": "1.1e12, 1.2e12, 1.2e12, 1.2e12 (assumed to be that for hopping in the easiest direction, so these rates may be tenfold off or more)", "PBEsol": "1.8e6, 2.7e7, 5.7e8, 3.1e9", "r²SCAN+rVV10": "4.9e-3, 3.8e0, 7.5e3, 5.0e5", "RPBE": "2.1e-1, 7.5e1, 6.3e4, 2.6e6", "fastest_over_slowest": "3.7e8, 7.0e6, 7.7e4, 6.2e3"}}, "routes_in_PBEsol": {"barrier for hopping, in the easiest direction": "Routes of this height span the whole plane. On the corrected potential one of them has 1 move, of 3.2 Å, and advances by (-3.2, 0.0) Å.", "barrier for exchange with a surface atom": "On the corrected potential the Zr atom that is pushed out ends 2.2 Å from where the adatom was."}, "sites_and_saddles_in_PBEsol": {"lowest site": {"place": "0.3 Å from an fcc hollow (above no atom of the second layer)", "nearest_neighbours_A": "1 Zr at 2.58, 2 Zr at 2.71", "height_over_the_clean_slab's_outermost_atom_A": 1.79, "most_displaced_atom_of_the_slab": "Zr, by 0.25 Å", "adatom's_Hirshfeld_moment_muB": 1.1, "cell's_moment_muB": 1.2, "change_in_the_work_function_eV": -0.22, "atoms_around_the_adatom_A": "Nb 0.00 0.00 0.00; Zr -0.01 -1.61 -2.01; Zr 1.56 1.18 -1.87; Zr -1.57 1.18 -1.87; Zr 3.01 -1.48 -1.62; Zr -3.03 -1.49 -1.62"}, "saddle of the hop": {"energy_over_the_lowest_site_eV": 0.177, "place": "0.9 Å from the site atop an atom", "nearest_neighbours_A": "1 Zr at 2.45, 1 Zr at 2.90, 1 Zr at 2.91", "height_over_the_clean_slab's_outermost_atom_A": 1.78, "most_displaced_atom_of_the_slab": "Zr, by 0.49 Å", "adatom's_Hirshfeld_moment_muB": 1.22, "cell's_moment_muB": 2.0, "change_in_the_work_function_eV": -0.22, "adatom's_rough_share_of_the_motion_along_the_path": 0.79, "atoms_around_the_adatom_A": "Nb 0.00 0.00 0.00; Zr 0.80 -0.48 -2.27; Zr -0.86 2.18 -1.69; Zr -2.34 -0.38 -1.69; Zr 2.26 2.17 -1.60; Zr -0.77 -3.08 -1.60"}, "saddle of the exchange": {"energy_over_the_lowest_site_eV": 0.343, "nearest_neighbours_A": "1 Zr at 2.43, 1 Zr at 2.49, 1 Zr at 2.52", "height_over_the_clean_slab's_outermost_atom_A": 0.17, "most_displaced_atom_of_the_slab": "Zr, by 1.00 Å, with its neighbours 1 Nb at 2.43, 1 Zr at 2.62, 1 Zr at 2.70, 1 Zr at 2.93 Å", "adatom's_Hirshfeld_moment_muB": 0.0, "change_in_the_work_function_eV": -0.07, "adatom's_rough_share_of_the_motion_along_the_path": 0.48, "atoms_around_the_adatom_A": "Nb 0.00 0.00 0.00; Zr 2.15 0.95 -0.63; Zr -2.46 0.33 0.25; Zr -0.61 -2.44 0.07; Zr -0.27 1.52 -2.59; Zr -0.31 3.08 -0.08; Zr 1.30 -1.23 -2.56; Zr -1.82 -1.22 -2.50; Zr 2.70 -2.04 -0.07"}, "end of the exchange": {"energy_over_the_lowest_site_eV": -1.037, "place": "in the place of the atom that it pushed out", "nearest_neighbours_A": "1 Zr at 2.44, 1 Zr at 2.74", "height_over_the_clean_slab's_outermost_atom_A": -0.41, "most_displaced_atom_of_the_slab": "Zr, by 1.99 Å, with its neighbours 1 Nb at 2.44 Å", "adatom's_Hirshfeld_moment_muB": 0.0, "change_in_the_work_function_eV": -0.34, "atoms_around_the_adatom_A": "Nb 0.00 0.00 0.00; Zr 0.00 0.89 2.28; Zr 0.00 -1.72 -2.13; Zr 1.60 1.19 -2.15; Zr -1.61 1.20 -2.15; Zr -2.95 0.25 0.53; Zr 2.95 0.25 0.53; Zr -1.55 -2.58 0.51; Zr 1.55 -2.58 0.52; Zr -1.49 2.84 0.39; Zr 1.49 2.84 0.39; Zr 3.08 -1.57 -1.93; Zr -3.08 -1.57 -1.93"}}, "clean_surface": {"work_function_eV": {"PBEsol": 4.28, "r²SCAN+rVV10": 4.06, "RPBE": 4.03}, "top_layer's_d_band_centre_from_the_Fermi_level_eV": {"PBEsol": {"Zr": 1.35}}, "largest_Hirshfeld_moment_of_an_atom_muB": {"PBEsol": 0.0, "r²SCAN+rVV10": 1.06, "RPBE": 0.62}}, "free_atom": {"moment_muB": {"PBEsol": 5.0, "r²SCAN+rVV10": 5.0, "RPBE": 5.0}, "has_fractional_occupations_in": ["PBEsol"]}, "notes_on_the_results": {"doubts": ["At the saddle of the exchange an atom far from the adatom has moved by 0.4 Å, so its energy probably depends on the cell's size.", "For the saddle of the exchange and clean slab, the program warned in RPBE that it couldn't confirm the electronic state as the lowest.", "The clean slab is magnetic in r²SCAN+rVV10 (up to 1.06 μB on an atom) and RPBE (up to 0.62 μB on an atom), but not in PBEsol. That magnetism may be an error of the functional, which its values then carry."]}, "run_times": ["r²SCAN+rVV10 relaxation of a bulk metal in the DFT code (2 atoms): 15 s on 8 vCPUs (AMD EPYC).", "r²SCAN+rVV10 relaxation of a clean slab (64 atoms): 4,417 s on 16 vCPUs (AMD EPYC).", "PBEsol relaxation of a bulk metal in the DFT code (2 atoms): 10 s on 8 vCPUs (AMD EPYC).", "PBEsol relaxation of a clean slab, 2 runs (64 atoms): 70 to 541 s each on 16 vCPUs (AMD EPYC).", "search for sites and paths on the learned potential PET-MAD-S v1.6.0 (65 atoms): 300 s on 8 vCPUs (AMD EPYC).", "PBEsol single points that steer the search in the DFT code, 9 runs (65 atoms): 13 to 25 s each on one H100.", "search for sites and paths on the learned potential PET-OMAD-S v1.0.0, corrected to the DFT points so far, 4 runs (65 atoms): 252 to 532 s each on 8 vCPUs (AMD EPYC, Intel Xeon).", "PBEsol points that settle a minimum, and its search for lower states, in the DFT code, 2 runs (65 atoms): 32 to 41 s each on one H100.", "PBEsol points that settle a saddle, and its search for lower states, in the DFT code, 5 runs (65 atoms): 40 to 93 s each on one H100.", "PBEsol single point of a clean slab, with the search for lower states, in the DFT code (64 atoms): 431 s on 16 vCPUs (AMD EPYC).", "PBEsol states of a free atom in the DFT code (1 atoms): 28 s on 8 vCPUs (AMD EPYC).", "PBEsol single points for the adatom's vibrations in the DFT code, 2 runs (65 atoms): 33 to 36 s each on one H100.", "r²SCAN+rVV10 single point of a clean slab, with the search for lower states, in the DFT code (64 atoms): 990 s on 16 vCPUs (AMD EPYC).", "r²SCAN+rVV10 states of a free atom in the DFT code (1 atoms): 89 s on 8 vCPUs (AMD EPYC).", "r²SCAN+rVV10 points that settle a minimum, and its search for lower states, in the DFT code (65 atoms): 97 s on one H100.", "r²SCAN+rVV10 points that settle a saddle, and its search for lower states, in the DFT code, 4 runs (65 atoms): 88 to 181 s each on one H100.", "RPBE relaxation of a bulk metal in the DFT code (2 atoms): 9 s on 8 vCPUs (AMD EPYC).", "RPBE relaxation of a clean slab, 2 runs (64 atoms): 153 to 916 s each on 16 vCPUs (Intel Xeon).", "RPBE single point of a clean slab, with the search for lower states, in the DFT code (64 atoms): 1,692 s on 16 vCPUs (Intel Xeon).", "RPBE states of a free atom in the DFT code (1 atoms): 17 s on 8 vCPUs (AMD EPYC).", "RPBE points that settle a minimum, and its search for lower states, in the DFT code (65 atoms): 48 s on one H100.", "RPBE points that settle a saddle, and its search for lower states, in the DFT code, 4 runs (65 atoms): 80 to 121 s each on one H100."]}